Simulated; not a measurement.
{"material": "amorphous Si₆₁Al₃₉ oxynitride with 47% N", "family": "silicate glasses and oxynitrides", "design": {"base": "Si", "second": "Al", "second_percent": 39, "third": null, "third_percent": 0, "fourth": null, "fourth_percent": 0, "nitrogen": 47}, "nominal_atomic_percent": {"Al": 15.84, "N": 27.91, "O": 31.47, "Si": 24.78}, "method": "One cell of this glass, which learned potentials quenched from the melt and DFT then relaxed. One cell's values scatter about the glass's. Springs kept the hot anions from pairing. So fast a quench leaves more disorder than a real glass has, and the composition may really crystallise or unmix. VASP then calculated the cells in r²SCAN+rVV10 at one k-point, without spin. A cell counts as relaxed if no force is over 0.15 eV/Å. A learned potential proposes how the ions follow a strain or a field, and directions in which it slides are pinned. That can leave one cell's modulus a fifth too high. The moduli are Voigt's averages, an upper bound. Neighbours are counted within 1.32 times the cation's usual distance to its three nearest anions, and their means are over the cations. The mean bond length averages each kind of bond's median. The formation energy is from the elements' crystals and molecules, whose runs had their own cutoff and k-meshes, with no correction. The electrons' responses are plain r²SCAN's. The spectrum is of independent electrons on a finer mesh, with the empty bands raised by HSE06's shift. Tauc's line is fitted where α is 30,000 to 200,000 per cm, and no gap is given where it ends well below the cells' lowest transitions. The index is at 633 nm, from ε∞ in a finite field, with that spectrum's dispersion.", "check_against_measurements": {"summary": "Against measurements on dense films and bulk glasses of oxides and oxynitrides, this method's mean error, and its root-mean-square error in a change, were: density 1% low and 5% (45 cases); Young's modulus 18% low and 21% (29 cases); index 1% high and 3% (34 cases); dielectric constant κ 3% low and 37% (76 cases); Tauc gap 13% low and 23% (31 cases, and 1 with no value). Over amorphous materials of all sorts, they were 1% high and 2% for 50 bond lengths, and 1% high and 13% for 53 coordination numbers. No formation energy or thermal conductivity was compared.", "properties": {"density": {"bar": "met", "least_change_taken_as_resolved": "12%"}, "Young's modulus": {"bar": "missed, with an error in a change of 21% (23% among films), against a bar of 11% and 64% for predicting no change", "least_change_taken_as_resolved": "26%"}, "refractive index": {"bar": "missed, with an error in a change of 4.1% among films, against a bar of 3.5% and 19% for predicting no change", "least_change_taken_as_resolved": "7%"}, "dielectric constant κ": {"bar": "missed, with an error in a change of 37% (45% among films), against a bar of 15% and 90% for predicting no change", "least_change_taken_as_resolved": "57%"}, "Tauc gap": {"bar": "missed, with an error in a change of 23%, against a bar of 9% and 39% for predicting no change", "least_change_taken_as_resolved": "26%"}, "mean bond length": {"bar": "missed, with an error in a change of 2.7% among films, against a bar of 2% and 22% for predicting no change", "least_change_taken_as_resolved": "4%"}, "mean coordination number": {"bar": "missed, with an error in a change of 13% (15% among films), against a bar of 10% and 69% for predicting no change", "least_change_taken_as_resolved": "17%"}}}, "atoms_in_the_cell": {"Al": 15, "N": 27, "O": 30, "Si": 24}, "density_g_per_cm3": 2.887, "youngs_modulus_gpa": 171.803, "mean_coordination": 4.128, "mean_bond_length_angstrom": 1.767, "formation_energy_ev_per_atom": -2.086, "static_dielectric_constant": 7.264, "refractive_index": 1.799, "tauc_gap_ev": 5.097, "bulk_modulus_gpa": 113.12, "shear_modulus_gpa": 68.894, "electronic_dielectric_constant": 3.168, "hse06_gap_between_levels_at_gamma_ev": 4.521, "failures": [], "structure_from_the_learned_potential": {"cubic_cell_side_angstrom": 10.393, "positions_angstrom": {"Al": [[2.071, 5.361, 3.052], [5.976, 8.341, 8.741], [2.857, 3.877, 6.775], [6.167, 0.418, 2.318], [9.296, 7.832, 5.891], [4.951, 9.135, 5.468], [3.103, 0.302, 2.975], [6.034, 0.494, 7.924], [0.423, 1.407, 3.041], [5.036, 4.608, 8.262], [9.629, 2.388, 9.108], [7.776, 2.92, 6.608], [1.046, 0.235, 8.648], [4.528, 2.877, 1.796], [0.204, 5.433, 8.596]], "N": [[6.53, 4.439, 7.005], [10.093, 4.15, 9.974], [9.146, 4.474, 2.418], [2.502, 5.261, 4.862], [7.361, 1.198, 6.971], [10.337, 4.264, 4.994], [3.166, 2.746, 0.344], [3.873, 4.66, 2.176], [1.156, 4.69, 7.155], [5.004, 9.445, 7.403], [1.977, 9.763, 6.709], [7.913, 2.937, 9.584], [2.726, 8.095, 0.78], [8.757, 5.522, 8.305], [4.521, 9.831, 2.227], [1.502, 5.045, 1.356], [7.631, 3.702, 4.847], [5.249, 5.637, 4.543], [0.621, 2.621, 1.753], [2.968, 0.494, 8.837], [0.646, 7.195, 6.055], [3.94, 0.437, 5.184], [1.773, 0.356, 1.589], [6.048, 2.018, 1.324], [1.764, 2.286, 6.311], [3.856, 3.199, 8.057], [3.565, 7.818, 5.469]], "O": [[0.773, 9.376, 9.8], [4.956, 3.101, 5.291], [7.282, 9.632, 8.594], [6.444, 8.633, 4.617], [5.61, 4.074, 9.907], [5.422, 1.507, 9.251], [3.973, 5.426, 6.938], [3.122, 8.013, 8.493], [1.662, 0.812, 4.14], [7.996, 6.727, 6.071], [1.034, 6.708, 9.365], [9.65, 0.665, 8.409], [0.674, 6.455, 3.394], [1.44, 8.798, 4.141], [6.222, 1.119, 3.947], [7.716, 6.982, 2.728], [6.255, 6.712, 8.182], [6.44, 4.837, 2.364], [0.194, 8.619, 1.851], [0.883, 1.778, 9.643], [3.839, 1.999, 3.165], [9.128, 9.328, 6.654], [3.403, 5.684, 9.871], [4.877, 7.144, 2.216], [9.503, 2.904, 7.266], [9.199, 8.355, 4.11], [7.9, 5.674, 0.413], [5.31, 8.443, 10.328], [9.478, 2.027, 3.924], [7.48, 9.629, 2.373]], "Si": [[8.436, 4.608, 9.699], [6.125, 4.32, 5.283], [4.397, 8.443, 1.279], [7.448, 5.927, 7.348], [3.757, 1.98, 9.132], [0.065, 4.146, 1.279], [9.07, 3.62, 3.964], [7.862, 5.538, 2.019], [0.414, 3.311, 6.363], [7.548, 8.448, 3.44], [6.376, 2.652, 10.21], [5.128, 5.676, 2.807], [1.388, 9.201, 0.867], [4.865, 1.694, 4.489], [0.943, 5.571, 5.599], [2.513, 7.137, 9.729], [3.357, 9.519, 7.907], [0.273, 7.996, 3.321], [1.913, 8.309, 5.661], [2.98, 4.612, 0.667], [3.875, 6.153, 5.462], [2.303, 0.814, 5.681], [1.657, 1.84, 0.704], [8.409, 10.385, 7.572]]}}, "structure_relaxed_by_dft": {"cubic_cell_side_angstrom": 10.367, "positions_angstrom": {"Al": [[2.096, 5.317, 3.047], [5.968, 8.324, 8.724], [2.844, 3.893, 6.756], [6.147, 0.415, 2.31], [9.266, 7.809, 5.878], [4.938, 9.117, 5.449], [3.078, 0.282, 2.996], [6.023, 0.493, 7.905], [0.422, 1.387, 3.023], [5.016, 4.625, 8.255], [9.605, 2.385, 9.087], [7.753, 2.92, 6.587], [1.037, 0.237, 8.625], [4.516, 2.864, 1.799], [0.201, 5.428, 8.564]], "N": [[6.511, 4.424, 6.989], [10.078, 4.148, 9.942], [9.122, 4.464, 2.405], [2.513, 5.225, 4.861], [7.339, 1.198, 6.941], [10.307, 4.237, 4.969], [3.158, 2.739, 0.346], [3.864, 4.638, 2.177], [1.141, 4.689, 7.125], [4.996, 9.42, 7.385], [1.962, 9.737, 6.702], [7.894, 2.935, 9.567], [2.723, 8.081, 0.772], [8.732, 5.518, 8.281], [4.501, 9.81, 2.234], [1.504, 5.07, 1.348], [7.608, 3.685, 4.829], [5.246, 5.636, 4.531], [0.641, 2.635, 1.766], [2.958, 0.498, 8.821], [0.639, 7.183, 6.035], [3.923, 0.433, 5.177], [1.728, 0.34, 1.613], [6.037, 2.014, 1.327], [1.76, 2.281, 6.321], [3.843, 3.207, 8.036], [3.555, 7.805, 5.451]], "O": [[0.766, 9.346, 9.768], [4.937, 3.099, 5.27], [7.276, 9.601, 8.567], [6.433, 8.621, 4.609], [5.586, 4.074, 9.893], [5.41, 1.51, 9.226], [3.967, 5.437, 6.938], [3.127, 7.987, 8.468], [1.644, 0.815, 4.147], [7.966, 6.702, 6.043], [1.04, 6.689, 9.336], [9.63, 0.667, 8.376], [0.684, 6.4, 3.437], [1.46, 8.764, 4.101], [6.203, 1.108, 3.941], [7.687, 6.967, 2.72], [6.225, 6.69, 8.164], [6.425, 4.815, 2.357], [0.186, 8.523, 1.826], [0.872, 1.769, 9.635], [3.816, 1.986, 3.158], [9.109, 9.318, 6.609], [3.417, 5.674, 9.846], [4.857, 7.122, 2.202], [9.468, 2.899, 7.246], [9.182, 8.322, 4.093], [7.877, 5.673, 0.406], [5.306, 8.435, 10.306], [9.436, 1.995, 3.889], [7.469, 9.606, 2.347]], "Si": [[8.42, 4.604, 9.676], [6.11, 4.312, 5.262], [4.384, 8.43, 1.279], [7.421, 5.907, 7.329], [3.741, 1.985, 9.106], [0.079, 4.153, 1.276], [9.044, 3.592, 3.944], [7.84, 5.524, 2.01], [0.409, 3.303, 6.351], [7.536, 8.433, 3.427], [6.36, 2.652, 10.189], [5.117, 5.66, 2.8], [1.366, 9.16, 0.864], [4.846, 1.686, 4.48], [0.93, 5.561, 5.547], [2.517, 7.118, 9.706], [3.352, 9.496, 7.893], [0.278, 7.945, 3.312], [1.906, 8.291, 5.645], [2.974, 4.603, 0.664], [3.871, 6.142, 5.454], [2.291, 0.815, 5.681], [1.653, 1.829, 0.717], [8.389, 10.366, 7.538]]}}, "run_times": ["melt and quench on the learned potential PET-MAD-S 1.6 (with VASP's single points, to correct its pressure), 6 runs (96 to 101 atoms): 6,563 to 9,833 s each on 4 vCPUs (AMD EPYC).", "r²SCAN+rVV10 relaxation in VASP, 6 runs (96 to 101 atoms): 256 to 337 s each on 16 vCPUs (AMD EPYC).", "r²SCAN response to a field in VASP, 4 runs (96 to 101 atoms): 660 to 911 s each on 16 vCPUs (AMD EPYC).", "r²SCAN+rVV10 force constants in VASP, 4 runs (96 to 101 atoms): 387 to 627 s each on 16 vCPUs (AMD EPYC, Intel Xeon).", "r²SCAN+rVV10 elastic constants in VASP, 6 runs (96 to 101 atoms): 658 to 884 s each on 16 vCPUs (AMD EPYC).", "HSE06 levels in VASP, 4 runs (96 to 101 atoms): 81 to 591 s each on 16 vCPUs (AMD EPYC).", "r²SCAN optical spectrum in VASP, 4 runs (96 to 101 atoms): 378 to 558 s each on 16 vCPUs (AMD EPYC)."]}